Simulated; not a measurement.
{"formula": "Na2LiAlH6", "space_group": "R-3", "property": "effective masses", "method": {"name": "r²SCAN without spin–orbit coupling or phonons, as the bare bands' conductivity masses, averaged over each edge's carriers at 300 K", "program": "The DFT code and BoltzTraP2 26.3.1", "known_error": "In our tests against HSE06 with spin–orbit coupling, r²SCAN's mean masses were 8% off for the electrons of 12 semiconductors and 13% off for the holes of nine, which were mostly too light."}, "notes": ["A carrier's mass is the harmonic mean over directions.", "The distance to the next band is the least at one k-point, among the states within 0.1 eV of the edge.", "Coordinates of k are in the reciprocal axes of the conventional cell.", "The remaining notes are on the crystal's structure and ground state.", "The gap in r²SCAN is typically 20 to 30% too narrow, by our tests."], "values": {"electron_mass_mₑ": 0.52, "electron_density_of_states_mass_mₑ": 0.82, "effective_density_of_conduction_states_at_300_K_per_cm3": 1.9e+19, "conduction_bottom_at": "Γ", "distance_to_the_next_conduction_band_eV": 1.39, "hole_mass_mₑ": 0.94, "hole_masses_by_direction_mₑ": {"in the ab plane": 0.95, "along c": 0.91}, "hole_density_of_states_mass_mₑ": 2.4, "effective_density_of_valence_states_at_300_K_per_cm3": 9.6e+19, "valence_top_at": "zone-boundary point k = (0, 0.5, 1)", "distance_to_the_next_valence_band_eV": 1.9}, "structure": {"cell": {"a": 5.166, "c": 12.607}, "sites": [["Na", "6c", 0, 0, 0.2506], ["Li", "3a", 0, 0, 0], ["Al", "3b", 0, 0, 0.5], ["H", "18f", 0.0195, 0.4591, 0.2461]], "relaxed_in": "r²SCAN", "starting_structure": "a calculated one from the Alexandria database"}, "ground_state": {"method": "r²SCAN", "program": "dft", "energy_above_hull_meV_per_atom": 0, "magnetic_order": "none"}, "run_times": {"this_property": ["r²SCAN single point with band energies (10 atoms, 98 k-points, bands at 90 k-points): 6 s on 4 vCPUs (Intel Xeon).", "r²SCAN single point with band energies, 4 runs (10 atoms, 98 k-points): from 4 s to 7 s (both of those: bands at 320 k-points) on 16 vCPUs (Intel Xeon), summing to 22 s.", "BoltzTraP2, band interpolation and Boltzmann transport (10 atoms, 3 bands, 609 irreducible k-points): 8 s on 4 vCPUs (Intel Xeon).", "Together these used 6.8 vCPU-minutes."]}}